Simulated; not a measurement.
{"formula": "Hf2ZrPd2Cu2As4", "space_group": "Pm", "property": "plasma frequency and Fermi velocity", "method": {"name": "r²SCAN", "program": "The DFT code and BoltzTraP2 26.3.1", "known_error": "In our tests on 28 metals, its plasma frequencies missed the measured ones by 13% in the median and were mostly too high, most of all in the magnets Fe and FeSn, at 1.7 and 2.6 times the measured."}, "notes": ["BoltzTraP2 interpolated the bands from 774 irreducible k-points. The sums over the Fermi surface are at 300 K, without spin–orbit coupling. The plasma frequency is Drude's, unscreened. All electrons are taken to have one mean free path λ, which isn't calculated. Correlations that make electrons heavier are left out."], "values": {"plasma_frequency_eV": 2.27, "rms_fermi_velocity_1e5_m_per_s": 3.09, "resistivity_times_mean_free_path_1e-16_ohm_m2": 31.1, "lowest_plasma_frequency_eV": 2.09, "highest_plasma_frequency_eV": 2.55, "resistivity_times_mean_free_path_along_best_axis_1e-16_ohm_m2": 26.7, "resistivity_times_mean_free_path_along_worst_axis_1e-16_ohm_m2": 37.2}, "structure": {"cell": {"a": 6.523, "b": 3.872, "c": 7.633, "beta": 91.04}, "sites": [["Hf", "1a", 0, 0, 0], ["Hf", "1b", 0.4218, 0.5, 0.5116], ["Zr", "1a", 0.5009, 0, 0.8653], ["Pd", "1a", 0.111, 0, 0.6127], ["Pd", "1b", 0.8105, 0.5, 0.7448], ["Cu", "1a", 0.5934, 0, 0.251], ["Cu", "1b", 0.3463, 0.5, 0.1396], ["As", "1a", 0.2083, 0, 0.2989], ["As", "1a", 0.7153, 0, 0.547], ["As", "1b", 0.2077, 0.5, 0.8291], ["As", "1b", 0.7186, 0.5, 0.0793]], "relaxed_in": "r²SCAN", "starting_structure": "a calculated one from the Open Quantum Materials Database"}, "ground_state": {"method": "r²SCAN", "program": "dft", "energy_above_hull_meV_per_atom": 73, "magnetic_order": "none"}, "notes_on_the_results": {"notes": ["The plasma frequency is 2.55 eV at 14° from the normal to the ab plane, 2.16 along b and 2.09 at 14° from a, with a root mean square of 2.27. On their own k-mesh, these sums have 0.36 states per eV and atom at the Fermi level.", "The resistivity times λ is 26.7 × 10⁻¹⁶ Ω m² at 9° from the normal to the ab plane, 31.3 along b and 37.2 at 9° from a, with a harmonic mean of 31.1."]}, "run_times": {"this_property": ["r²SCAN single point with band energies, 5 runs (11 atoms, 240 k-points): from 16 s (bands at 109 k-points) to 59 s (bands at 774 k-points) on 16 vCPUs (AMD EPYC), summing to 3.2 min.", "BoltzTraP2, band interpolation and Boltzmann transport, 3 runs (11 atoms, 3 bands): from 2 s (109 irreducible k-points) to 4 s (774 irreducible k-points) on 4 vCPUs (AMD EPYC), summing to 8 s.", "Together these used 52 vCPU-minutes."]}}